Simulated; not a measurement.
{"formula": "Ba2ZnF8", "space_group": "C2/m", "property": "lattice thermal conductivity", "of": {"temperature_K": 300}, "method": {"name": "harmonic phonons by finite displacements in r²SCAN", "program": "Our DFT code for the forces and phonopy 4.13 for the interpolation, with our own scripts for the force constants and sums", "known_error": "In our tests of r²SCAN, 11 of 136 crystals with a measured structure had an imaginary mode, and in 7 crystals whose lowest mode was at 20i to 73i cm⁻¹, VASP's lay within 9 cm⁻¹ of it."}, "notes": ["Wavevectors q are in the reciprocal axes of the conventional cell.", "The remaining notes are on the crystal's structure and ground state.", "Where the moments lie on non-metals, the gap in r²SCAN can be far narrower than a hybrid functional's.", "r²SCAN can choose the wrong magnetic order, or give one to a crystal that really has none."], "structure": {"cell": {"a": 14.852, "b": 4.562, "c": 5.09, "beta": 110.14}, "sites": [["Ba", "4i", 0.3334, 0, 0.3263], ["Zn", "2a", 0, 0, 0], ["F", "4i", 0.0803, 0, 0.3698], ["F", "4i", 0.1126, 0, 0.9168], ["F", "4i", 0.2698, 0, 0.757], ["F", "4i", 0.4979, 0, 0.1854]], "relaxed_in": "r²SCAN", "starting_structure": "a calculated one from the Alexandria database"}, "values": {"conductivity_W_per_m_K": null}, "ground_state": {"method": "r²SCAN", "program": "our DFT code", "energy_above_hull_meV_per_atom": 60, "magnetic_order": "antiferromagnetic"}, "notes_on_the_results": {"notes": ["No conductivity was calculated, since the Boltzmann equation needs every phonon to be real.", "There are imaginary modes at 6 of the 6 wavevectors that were calculated. The lowest calculated mode is 96i cm⁻¹ at q = (1, 0, 1/2). It has 96% of its kinetic energy on F, and moves the atoms mostly along b. F moves furthest. So the crystal would distort at 0 K, unless zero-point motion prevents it. Heat can make such a structure stable, which harmonic phonons can't show."]}, "run_times": {"this_property": ["Our DFT code, r²SCAN single point, 99 runs (spin-polarised): from 27 s (22 atoms, 192 k-points) to 4.7 min (44 atoms, 96 k-points) on 16 vCPUs, summing to 3.0 h.", "Our DFT code, PBEsol single point (22 atoms, 30 k-points, spin-polarised): 30 s on 4 vCPUs (Intel Xeon).", "Our DFT code, PBEsol single point, 2 runs (22 atoms, spin-polarised): 9 s (160 k-points) and 15 s (120 k-points) on 16 vCPUs.", "Our DFT code, PBEsol relaxation (22 atoms, 81 k-points, spin-polarised, 7 steps): 9 s on 16 vCPUs (AMD EPYC).", "Our DFT code, PBEsol single point with band energies, 3 runs (22 atoms, 120 k-points, spin-polarised): from 17 s (bands at 21 k-points) to 48 s (bands at 138 k-points) on 16 vCPUs (Intel Xeon), summing to 87 s.", "Our DFT code, PBEsol DFPT permittivity and Born charges with their ground state (22 atoms, 120 k-points, further k-points of its own for the field's response, spin-polarised): 78 s on 16 vCPUs (Intel Xeon).", "phonopy, phonon spectrum and thermal properties from given force constants (11 atoms): 4 s on 4 vCPUs (AMD EPYC).", "phonopy, phonon density of states from given force constants (11 atoms): 2 s on 4 vCPUs (AMD EPYC).", "Together these used 49 vCPU-hours."]}}